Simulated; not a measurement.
{"formula": "PtSn(NH3)4Cl6", "space_group": "Cmce", "property": "refractive index and optical absorption", "method": {"name": "r²SCAN+rVV10 by independent particles, moved to HSE06's gap, without excitons, local fields, phonons or spin–orbit coupling", "program": "dft", "known_error": "In our tests on three crystals of molecules or rare-gas atoms the refractive index was 6 to 9% too high, partly because their relaxed cells are denser than the measured ones."}, "notes": ["If p, d or f levels of Pt form a band edge, spin–orbit coupling mixes them, which can brighten a weak or forbidden transition, though not one that parity forbids, and can shrink the spread between polarisations.", "If this gap lies between the filled and the empty d levels of Pt, excitations within that shell can absorb light far below it.", "The onsets rest on HSE06's gap, which is too narrow in such crystals, and leave out excitons, which lower a real edge and so take back much of that error, or reverse it. In our two tests, that gap lay 0.3 and 0.4 eV above the measured edge of absorption.", "The remaining notes are on the crystal's structure and ground state.", "In a crystal of molecules, the gap in r²SCAN+rVV10 was typically 35 to 45% narrower than by G₀W₀ in our tests.", "With spin–orbit coupling a gap in r²SCAN+rVV10 is usually too narrow, so it needn't be nearer the real one than the gap without."], "caution": "Some of these results are doubtful; see the notes after them.", "values": {"refractive_index_at_long_wavelengths": 1.74, "electronic_permittivity": 3.04, "refractive_index_at_589_nm": 1.77, "refractive_index_at_589_nm_by_polarisation": {"along a": 1.77, "along b": 1.78, "along c": 1.77}, "birefringence_at_long_wavelengths": 0.013, "birefringence_at_589_nm": 0.018, "abbe_number": 33, "onset_of_direct_absorption_at_1_per_μm_eV": 3.38, "onset_above_band_gap_eV": 0.12, "onset_of_direct_absorption_at_10_per_μm_eV": 5.03, "direct_absorption_at_589_nm_per_μm": 0, "efficiency_of_an_ideal_solar_cell_0.5_μm_thick_by_direct_absorption_percent": 1.5}, "structure": {"cell": {"a": 11.68, "b": 10.938, "c": 10.329}, "sites": [["Pt", "4a", 0, 0, 0], ["Sn", "4b", 0.5, 0, 0], ["N", "16g", 0.1251, 0.1026, 0.0867], ["H", "16g", 0.1024, 0.1916, 0.1018], ["H", "16g", 0.1449, 0.0658, 0.1748], ["H", "16g", 0.1983, 0.1046, 0.0327], ["Cl", "8f", 0, 0.1857, 0.3705], ["Cl", "16g", 0.149, 0.0893, 0.6387]], "relaxed_in": "r²SCAN+rVV10", "starting_structure": "a measured one from the Crystallography Open Database"}, "ground_state": {"method": "r²SCAN+rVV10", "program": "dft", "energy_above_hull_meV_per_atom": 33, "magnetic_order": "none"}, "notes_on_the_results": {"notes": ["Every transition is moved up by 0.97 eV, which makes the least direct gap 3.27 eV, as in HSE06. That is also its band gap, to within 0.02 eV.", "The transition across r²SCAN+rVV10's least direct gap, at Γ, is forbidden or nearly so: its Kane energy 2|p|²/m is under 0.01 eV. The first transition at that point whose mean Kane energy is 1 eV or more lies 1.59 eV higher.", "Some polarisation reaches 1 per μm at 3.34 eV, and each has done so by 4.83 eV. But they don't all reach it at once until 5.03 eV. By axis, it is first reached at 4.75 eV along a, 3.34 eV along b and 4.82 eV along c.", "Up to 10 eV, the mean ε₂, smoothed by 0.1 eV, has peaks of 0.19 at 3.7 eV, 1.1 at 5.3 eV, 3.3 at 7.8 eV and 6.8 at 9.1 eV.", "Spin–orbit coupling, which is left out, narrows the least direct gap by 0.26 eV, and may move the onsets by as much."]}, "run_times": {"this_property": ["HSE06 single point with band energies (48 atoms, 3×3×3 k-mesh, bands at 7 k-points): 47 s on 32 vCPUs (Intel Xeon).", "r²SCAN+rVV10 single point with independent-particle optics (48 atoms, 32 k-points, 258 bands, k·p interpolation between the k-points): 81 s on 16 vCPUs (Intel Xeon).", "r²SCAN+rVV10 single point with independent-particle optics (48 atoms, 32 k-points, 1 k-point for the optics, 78 empty bands): 26 s on 16 vCPUs (Intel Xeon).", "Together these used 54 vCPU-minutes."]}}